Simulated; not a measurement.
{"formula": "Ba2Rh4SnSb3", "space_group": "P-4m2", "property": "Mössbauer parameters", "of": {"nucleus": "121Sb"}, "method": {"name": "r²SCAN", "program": "dft", "known_error": "In our tests its isomer shifts missed 16 measured ones by 0.5 mm/s on average, and its quadrupole couplings missed 83 measured ones of various elements, three of them Sb's, by 10% in the median."}, "notes": ["The parameters are for atoms at rest. Velocities are for the γ ray of 37.13 keV. The coupling is eQVzz, for the ground level's tabulated quadrupole moment Q of −543 mb (Stone, IAEA, INDC(NDS)-0833, 2021). A site's number counts its element's sites in the structure's order.", "The hyperfine field rests on the calculated magnetic order, leaves out its orbital and dipolar parts, and isn't given as a value. At Sb in Pd₂MnSb it was 15% too large (Phys. Rev. C 13, OSTI 7362589).", "The isomer shift is against InSb, from the density at the nucleus by a straight line that is fitted to the measured shifts of 16 sites. In our tests that line put InSb itself at +0.47 mm/s, and not at zero. How well it ranks similar crystals hasn't been tested.", "Spin–orbit coupling is left out, which can move the gradients at and beside Sn and Sb. In our tests it moved some heavy elements' by next to nothing, and Bi's in Bi₂Se₃ by over half.", "The gradients are those of the magnetic state, whose order, uneven filling of the orbitals or slight distortion can give a site a gradient or an asymmetry that the structure's symmetry forbids.", "The remaining notes are on the crystal's structure and ground state.", "The magnetic orders were compared without spin–orbit coupling, which is strong on Rh, and can change which is lowest."], "caution": "The crystal's structure or ground state is in some doubt; see the notes after the results.", "structure": {"cell": {"a": 4.638, "c": 10.768}, "sites": [["Ba", "2g", 0, 0.5, 0.249], ["Rh", "1a", 0, 0, 0], ["Rh", "1b", 0.5, 0.5, 0], ["Rh", "2g", 0, 0.5, 0.6251], ["Sn", "1c", 0.5, 0.5, 0.5], ["Sb", "1d", 0, 0, 0.5], ["Sb", "2g", 0, 0.5, 0.8759]], "relaxed_in": "r²SCAN", "starting_structure": "a calculated one from the Alexandria database"}, "values": {"sites": {"Sb1": {"isomer_shift_mm_per_s": 1.16, "quadrupole_coupling_mm_per_s": 7.36, "Vzz_1e21_V_per_m2": -16.8, "asymmetry": 0, "Vzz_axis": "along c", "contact_hyperfine_field_T": null}, "Sb2": {"isomer_shift_mm_per_s": 1.36, "quadrupole_coupling_mm_per_s": 1.18, "Vzz_1e21_V_per_m2": -2.69, "asymmetry": 0.37, "Vzz_axis": "along c (towards a neighbouring Rh)", "contact_hyperfine_field_T": null}}, "mean_isomer_shift_mm_per_s": 1.29}, "ground_state": {"method": "r²SCAN", "program": "dft", "energy_above_hull_meV_per_atom": 31, "magnetic_order": "antiferromagnetic", "kind_of_order_is_decided_in_this_method": false}, "notes_on_the_results": {"notes": ["At Sb1 the calculation gives a contact hyperfine field of zero.", "At Sb2 the calculation gives a contact hyperfine field of size 6.1 T.", "By Löwdin's projections, Sb1's valence shell holds 1.50 s and 3.30 p electrons, of which the p orbital along the axis of Vzz holds 1.22 electrons, and the two across it 1.04 each on average; Sb2's valence shell holds 1.50 s and 3.36 p electrons, of which the p orbital along the axis of Vzz holds 1.13 electrons, and the two across it 1.11 each on average. These counts move charge from anions to cations, so they compare only between sites with like neighbours, and to about 0.03 electron. In our tests an imbalance of under 0.2 electron followed the gradient poorly. In a few test crystals an s electron was worth about −19 mm/s of shift, and a p electron +1.", "The remaining notes are on the crystal's structure and ground state.", "The magnetic order is undecided, since the lowest states are too close to rank with confidence. DFT often gives a metal weak moments that the real one lacks, so this one's may not be real."]}, "run_times": {"this_property": ["r²SCAN single point with electric field gradients, 2 runs (20 atoms, spin-polarised): 76 s (256 k-points) and 1.9 min (392 k-points) on 16 vCPUs (AMD EPYC).", "r²SCAN single point (20 atoms, 256 k-points, spin-polarised): 1.8 min on 16 vCPUs (AMD EPYC).", "Together these used 79 vCPU-minutes."]}}